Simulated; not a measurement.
{"formula": "SrLa7Cu3ZnO16", "space_group": "P1", "property": "electric field gradients and quadrupole couplings", "method": {"name": "r²SCAN", "program": "dft", "known_error": "In our tests on 74 crystals, none a known magnet or with a U, 83 quadrupole couplings lay typically 10% from the measured ones, but small ones can be far off, and in four salts with nearly degenerate d orbitals Fe's Mössbauer splittings were mostly 1.6 to 3 times too large."}, "notes": ["The gradients are for atoms at rest. Vzz is the tensor's principal value of largest size. A coupling is the size of eQVzz/h, for the isotope's tabulated quadrupole moment Q (Stone, IAEA, INDC(NDS)-0833, 2021). A site's number counts its element's sites in the structure's order.", "The gradients are those of the magnetic state, whose order, uneven filling of the orbitals or slight distortion can give a site a gradient or an asymmetry that the structure's symmetry forbids. Where it makes a site's atoms differ, the largest is given. An NQR line leaves out the hyperfine field of that order, which would split it.", "The remaining notes are on the crystal's structure and ground state.", "r²SCAN can choose the wrong magnetic order, or give one to a crystal that really has none."], "caution": "The crystal's structure or ground state is in some doubt; see the notes after the results.", "values": {"sites": {"Sr": {"Vzz_1e21_V_per_m2": -7.52, "asymmetry": 0.37, "isotope": "87Sr", "quadrupole_coupling_size_MHz": 55.5, "highest_NQR_line_MHz": 9.14}, "La1": {"Vzz_1e21_V_per_m2": -17.0, "asymmetry": 0.1, "isotope": "139La", "quadrupole_coupling_size_MHz": 84.7, "highest_NQR_line_MHz": 18.1}, "La2": {"Vzz_1e21_V_per_m2": -16.5, "asymmetry": 0.14, "isotope": "139La", "quadrupole_coupling_size_MHz": 82.1, "highest_NQR_line_MHz": 17.6}, "La3": {"Vzz_1e21_V_per_m2": -17.3, "asymmetry": 0.14, "isotope": "139La", "quadrupole_coupling_size_MHz": 86.3, "highest_NQR_line_MHz": 18.5}, "La4": {"Vzz_1e21_V_per_m2": -16.7, "asymmetry": 0.1, "isotope": "139La", "quadrupole_coupling_size_MHz": 83.3, "highest_NQR_line_MHz": 17.8}, "La5": {"Vzz_1e21_V_per_m2": -16.3, "asymmetry": 0.12, "isotope": "139La", "quadrupole_coupling_size_MHz": 81.0, "highest_NQR_line_MHz": 17.3}, "La6": {"Vzz_1e21_V_per_m2": -17.7, "asymmetry": 0.1, "isotope": "139La", "quadrupole_coupling_size_MHz": 87.9, "highest_NQR_line_MHz": 18.8}, "La7": {"Vzz_1e21_V_per_m2": -15.5, "asymmetry": 0.39, "isotope": "139La", "quadrupole_coupling_size_MHz": 77.1, "highest_NQR_line_MHz": 16.3}, "Cu1": {"Vzz_1e21_V_per_m2": -12.4, "asymmetry": 0.09, "Vzz_axis": "at 89° to its shortest bond (to O)", "isotope": "63Cu", "quadrupole_coupling_size_MHz": 66.2, "highest_NQR_line_MHz": 33.1}, "Cu2": {"Vzz_1e21_V_per_m2": -13.1, "asymmetry": 0.08, "Vzz_axis": "at 89° to its shortest bond (to O)", "isotope": "63Cu", "quadrupole_coupling_size_MHz": 69.8, "highest_NQR_line_MHz": 34.9}, "Cu3": {"Vzz_1e21_V_per_m2": -11.8, "asymmetry": 0.01, "Vzz_axis": "at 88° to its shortest bond (to O)", "isotope": "63Cu", "quadrupole_coupling_size_MHz": 62.6, "highest_NQR_line_MHz": 31.3}, "Zn": {"Vzz_1e21_V_per_m2": 7.62, "asymmetry": 0.02, "isotope": "67Zn", "quadrupole_coupling_size_MHz": 22.5, "highest_NQR_line_MHz": 6.75}, "O1": {"Vzz_1e21_V_per_m2": -1.47, "asymmetry": 0.66, "isotope": "17O", "quadrupole_coupling_size_MHz": 0.909, "highest_NQR_line_MHz": 0.255}, "O2": {"Vzz_1e21_V_per_m2": -2.2, "asymmetry": 0.24, "isotope": "17O", "quadrupole_coupling_size_MHz": 1.36, "highest_NQR_line_MHz": 0.405}, "O3": {"Vzz_1e21_V_per_m2": 8.08, "asymmetry": 0.35, "isotope": "17O", "quadrupole_coupling_size_MHz": 5.0, "highest_NQR_line_MHz": 1.47}, "O4": {"Vzz_1e21_V_per_m2": 7.91, "asymmetry": 0.34, "isotope": "17O", "quadrupole_coupling_size_MHz": 4.9, "highest_NQR_line_MHz": 1.44}, "O5": {"Vzz_1e21_V_per_m2": 11.7, "asymmetry": 0.27, "isotope": "17O", "quadrupole_coupling_size_MHz": 7.24, "highest_NQR_line_MHz": 2.14}, "O6": {"Vzz_1e21_V_per_m2": 12.0, "asymmetry": 0.26, "isotope": "17O", "quadrupole_coupling_size_MHz": 7.41, "highest_NQR_line_MHz": 2.19}, "O7": {"Vzz_1e21_V_per_m2": -1.96, "asymmetry": 0.3, "isotope": "17O", "quadrupole_coupling_size_MHz": 1.22, "highest_NQR_line_MHz": 0.359}, "O8": {"Vzz_1e21_V_per_m2": -1.07, "asymmetry": 0.58, "isotope": "17O", "quadrupole_coupling_size_MHz": 0.663, "highest_NQR_line_MHz": 0.188}, "O9": {"Vzz_1e21_V_per_m2": -1.17, "asymmetry": 0.58, "isotope": "17O", "quadrupole_coupling_size_MHz": 0.726, "highest_NQR_line_MHz": 0.206}, "O10": {"Vzz_1e21_V_per_m2": 0.62, "asymmetry": 0.64, "isotope": "17O", "quadrupole_coupling_size_MHz": 0.383, "highest_NQR_line_MHz": 0.108}, "O11": {"Vzz_1e21_V_per_m2": 11.3, "asymmetry": 0.3, "isotope": "17O", "quadrupole_coupling_size_MHz": 7.02, "highest_NQR_line_MHz": 2.07}, "O12": {"Vzz_1e21_V_per_m2": 11.7, "asymmetry": 0.28, "isotope": "17O", "quadrupole_coupling_size_MHz": 7.22, "highest_NQR_line_MHz": 2.13}, "O13": {"Vzz_1e21_V_per_m2": 7.95, "asymmetry": 0.37, "isotope": "17O", "quadrupole_coupling_size_MHz": 4.92, "highest_NQR_line_MHz": 1.44}, "O14": {"Vzz_1e21_V_per_m2": 7.88, "asymmetry": 0.35, "isotope": "17O", "quadrupole_coupling_size_MHz": 4.88, "highest_NQR_line_MHz": 1.43}, "O15": {"Vzz_1e21_V_per_m2": -1.86, "asymmetry": 0.41, "isotope": "17O", "quadrupole_coupling_size_MHz": 1.15, "highest_NQR_line_MHz": 0.335}, "O16": {"Vzz_1e21_V_per_m2": -1.76, "asymmetry": 0.4, "isotope": "17O", "quadrupole_coupling_size_MHz": 1.09, "highest_NQR_line_MHz": 0.318}}}, "structure": {"cell": {"a": 5.413, "b": 7.099, "c": 10.347, "alpha": 72.48, "beta": 89.83, "gamma": 89.75}, "sites": [["Sr", "1a", 0.003, -0.0001, -0.0007], ["La", "1a", 0.0092, 0.9156, 0.6412], ["La", "1a", 0.0117, 0.4245, 0.1359], ["La", "1a", 0.4909, 0.6711, 0.8898], ["La", "1a", 0.4912, 0.1742, 0.3892], ["La", "1a", 0.5165, 0.2427, 0.7559], ["La", "1a", 0.5156, 0.759, 0.2427], ["La", "1a", 0.9968, 0.5013, 0.4985], ["Cu", "1a", 0.0029, 0.9666, 0.3163], ["Cu", "1a", 0.0043, 0.4571, 0.8223], ["Cu", "1a", 0.5052, 0.2099, 0.0688], ["Zn", "1a", 0.5036, 0.7016, 0.5657], ["O", "1a", 0.0448, 0.7229, 0.9078], ["O", "1a", 0.0493, 0.2392, 0.4115], ["O", "1a", 0.248, 0.8295, 0.4364], ["O", "1a", 0.2496, 0.5629, 0.6915], ["O", "1a", 0.2589, 0.084, 0.1948], ["O", "1a", 0.2601, 0.3286, 0.9409], ["O", "1a", 0.463, 0.4908, 0.1602], ["O", "1a", 0.4649, 0.9757, 0.6596], ["O", "1a", 0.5268, 0.9368, 0.9776], ["O", "1a", 0.5355, 0.4487, 0.4791], ["O", "1a", 0.7503, 0.1054, 0.201], ["O", "1a", 0.7501, 0.3485, 0.9479], ["O", "1a", 0.7567, 0.857, 0.4455], ["O", "1a", 0.7576, 0.5912, 0.7002], ["O", "1a", 0.9531, 0.186, 0.7189], ["O", "1a", 0.9548, 0.6776, 0.2339]], "relaxed_in": "r²SCAN", "starting_structure": "a calculated one from the Alexandria database"}, "ground_state": {"method": "r²SCAN", "program": "dft", "energy_above_hull_meV_per_atom": 25, "magnetic_order": "antiferromagnetic"}, "notes_on_the_results": {"notes": ["By Löwdin's projections, Cu1's d orbitals hold 9.27 electrons, and dxy + dx²−y² − (dxz + dyz)/2 − dz² is −0.58, with z along the axis of Vzz; Cu2's d orbitals hold 9.27 electrons, and dxy + dx²−y² − (dxz + dyz)/2 − dz² is −0.56, with z along the axis of Vzz; Cu3's d orbitals hold 9.30 electrons, and dxy + dx²−y² − (dxz + dyz)/2 − dz² is −0.53, with z along the axis of Vzz. These counts move charge from anions to cations, so they compare only between sites with like neighbours, and to about 0.03 electron. A positive imbalance makes Vzz more positive, but uneven p orbitals, which aren't counted, often outweigh it.", "The remaining notes are on the crystal's structure and ground state.", "Against the structure on which the magnetic orders were first compared, the lowest one's relaxation shifts atoms by up to 0.06 Å.", "Without a U, the gap in r²SCAN of a compound with moments on an open d shell can be several times too narrow."]}, "run_times": {"this_property": ["r²SCAN single point with electric field gradients (56 atoms, 120 k-points, spin-polarised): 25 min on 16 vCPUs (AMD EPYC).", "r²SCAN single point (56 atoms, 120 k-points, spin-polarised): 30 min on 16 vCPUs (AMD EPYC).", "Together these used 15 vCPU-hours."]}}